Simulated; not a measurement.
{"formula": "RaMn3(PO4)3", "space_group": "Imma", "property": "Bader charges", "method": {"name": "r²SCAN+U (U = 1.7 eV on Mn), with Bader's analysis of the density", "program": "our DFT code", "known_error": "In our tests on over 100 crystals, our DFT code's and VASP's mean charges of an element differed by 0.01 e in the median, and by about 0.3 e at most, in perchlorates, where our DFT code's match a calculation with all the electrons."}, "notes": ["Sites are numbered by element in the order of the structure's list, and are given only where an element's atoms differ by 0.05 e or more.", "A Bader charge is not an oxidation state: in a salt it's usually smaller, and in an alloy it also counts how the atoms share the space.", "Our own script averages the atoms' charges, and gives any maximum of the density on a bond between two like atoms of a non-metal or metalloid to those atoms.", "The values leave out spin–orbit coupling.", "The remaining notes are on the crystal's structure and ground state.", "Nearly all the compounds of Ra from which the hull is built are copies of like elements' compounds, so a missing competing phase is likelier than usual.", "In our tests on oxides of divalent Mn or Ni, the gap in r²SCAN with a U was mostly too narrow, by up to 1.8 eV.", "r²SCAN+U can choose the wrong magnetic order, or give one to a crystal that really has none."], "caution": "The crystal's structure or ground state is in some doubt; see the notes after the results.", "structure": {"cell": {"a": 10.454, "b": 14.042, "c": 6.791}, "sites": [["Ra", "4e", 0, 0.25, 0.3815], ["Mn", "4a", 0, 0, 0], ["Mn", "8g", 0.25, 0.6321, 0.25], ["P", "4e", 0, 0.25, 0.8935], ["P", "8g", 0.25, 0.0694, 0.25], ["O", "8h", 0, 0.1594, 0.0172], ["O", "8i", 0.1189, 0.25, 0.7555], ["O", "16j", 0.1378, 0.0025, 0.7989], ["O", "16j", 0.2142, 0.1288, 0.4286]], "relaxed_in": "r²SCAN+U (U = 1.7 eV on Mn)", "starting_structure": "a guess, made by putting other elements into another crystal's structure, with its cell estimated from like compounds, by learned potentials and a fit to DFT's volumes"}, "values": {"mean_charges_e": {"Ra": 1.73, "Mn": 1.72, "P": 3.86, "O": -1.54}, "charges_of_unlike_sites_e": {"Mn1": 1.91, "Mn2": 1.63, "O1": -1.58, "O2": -1.57, "O3": -1.48, "O4": -1.57}, "mean_basin_volumes_Å3": {"Ra": 27.9, "Mn": 9.5, "P": 2.8, "O": 15.0}}, "ground_state": {"method": "r²SCAN+U", "program": "our DFT code", "energy_above_hull_meV_per_atom": 0, "magnetic_order": "ferromagnetic", "kind_of_order_is_decided_in_this_method": false}, "notes_on_the_results": {"notes": ["The remaining notes are on the crystal's structure and ground state.", "The magnetic order is undecided, since the lowest states are too close to rank with confidence.", "The gap depends on the order: in r²SCAN+U and on the same k-points, another state, with opposed spins and no net moment, has a gap that is 0.10 eV wider.", "The ground state's band edges weren't searched for again with spin–orbit coupling, so its gap with that may be too wide."]}, "run_times": {"this_property": ["Our DFT code, r²SCAN+U single point with Bader charges (38 atoms, 96 k-points, spin-polarised): 5.7 min on 16 vCPUs (Intel Xeon)."]}}